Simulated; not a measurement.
{"subject": "Diffusion of one Au adatom at an A step (with a square microfacet) of Mg(0001)", "series": ["Adatoms at an A step (with a square microfacet) of Mg(0001), in which the adatom changes", "Au adatoms at an A step (with a square microfacet) of metals' close-packed faces, in which the substrate's metal changes"], "substrate": "The cell has Mg₁₀₈ and one adatom, in 9.53 × 22.60 Å at 90°, and is 26.3 Å high. It was cut from the hcp crystal (a = 3.177 Å in r²SCAN+rVV10, and r²SCAN+rVV10's c/a of 1.618), with close-packed rows along x, and its lowest 54 atoms are held. The slab is the vicinal (1 0 -1 8) face, whose straight steps have no kinks and lie only four or five rows apart. The clean slab was relaxed in each semilocal method, also from one random shake, which found nothing lower by over 0.02 eV. No other reconstruction was tried, whatever the real face does.", "method": {"r²SCAN+rVV10": "Plane-wave PAW in the DFT code, with a cutoff of 450 eV (the middle of a smooth one), 4 × 2 k-points shifted off Γ, Gaussian smearing of 0.15 eV extrapolated to zero, and a dipole correction. Sites and saddles were run without spin, unless a test of each found a lower magnetic state. Each site and saddle is converged to 0.03 eV/Å on DFT's own forces, and each saddle's DFT curvature along its path is negative or nearly zero, unless a doubt says otherwise. Forces had an SCF tolerance of 1e-6 eV an atom, which is looser than the default. Each energy had the default, and the program's search for lower electronic states.", "PBEsol": "Converged in the same way at its own lattice constant (-0.0%), with a cutoff of 420 eV. Its points began at r²SCAN+rVV10's, and it had no search of its own for other sites or paths.", "RPBE": "Converged in the same way at its own lattice constant (+1.7%), with a cutoff of 420 eV. r²SCAN+rVV10's points didn't give its barriers, so it had a search of its own, from those paths.", "search": "The learned potential PET-MAD-S v1.6.0, corrected to this case's 41 r²SCAN+rVV10 points, proposed the structures. From 22 unlike places it found 8 sites and traced 5 paths between sites, and 2 exchanges with one surface atom, of which DFT followed the lowest if it came within about 0.6 eV of the hops. Every energy here is DFT's, but which sites a saddle joins, and the stability of each point in other directions, rest on that corrected potential.", "left_out": "The energies have no zero-point or thermal part, and no spin–orbit coupling. The cell is neutral, and the surface has no defects but those named."}, "known_errors": ["Against 5 measured barriers along steps, r²SCAN+rVV10's median error is 35% (0.27 eV), and against 10 measured Ehrlich–Schwoebel barriers it is 0.15 eV (120% of their mean size), with 0.68 eV the worst. PBEsol's are 39% and 136%, and RPBE's 30% and 98%. Always guessing the median measured value would err by 18% and 0.05 eV (44%), so both miss our marks. It was noticed afterwards that one measured descent probably counts from a trap at the step's brink. Counted so, r²SCAN+rVV10's median error falls to 0.10 eV (85%), which still misses. Real steps have kinks, at which descent can be easier. On flat faces, mostly of metals, r²SCAN+rVV10's barriers have a median error of 26% against 87 measurements, which misses our mark of 20%.", "Against 26 measured adsorption energies of metal atoms, nearly all on metals, r²SCAN+rVV10's median error is 26% (0.53 eV; always guessing the measured median gives 15%), and it binds too strongly in 21. That misses our mark of 10%.", "A harder search from other starts, begun on another potential, was made for 7 random cases of this sort (1 slower one had not ended, and may do worse). It changed none of 27 barriers by over 0.03 eV, and 1 more had a value in only one of the searches. Rearranged structures are only met by chance, and it met one over 0.1 eV below the usual search's lowest in none of those cases.", "In 4 random cases at steps, one more layer with a finer k-mesh and more vacuum changed barriers by a mean of 0.02 eV (4% of their mean size) and at most 0.05 eV, and adsorption energies by a mean of 0.01 eV (1% or less of their mean size) and at most 0.01 eV. It changed one case's Ehrlich–Schwoebel barriers by more, from +0.09 to -0.06 eV by a hop, and from -0.07 to -0.16 by exchange. Wider terraces weren't tried. "], "meanings": "An adsorption energy is from the clean slab and the free atom, and is negative where the atom binds. The terrace's hop runs along the step, between the first and second rows behind the edge's own. A barrier for descending counts from the lowest site at the brink, or from the terrace's if the brink has none. An Ehrlich–Schwoebel barrier is the descent's saddle less that of the terrace's hop. In an exchange the adatom takes the place of an atom of the edge, and pushes it out to the step's foot. Exchange on the terrace and along the foot isn't covered, though on some (100) faces it is the terrace's easier move.", "doubts": ["Some of these results are doubtful; see the notes after them."], "energies_eV": {"barrier for hopping on the terrace": {"r²SCAN+rVV10": 0.042, "PBEsol": 0.032, "RPBE": 0.055}, "barrier for hopping along the step's foot": {"r²SCAN+rVV10": 0.582, "PBEsol": 0.553, "RPBE": 0.45}, "barrier for descending by a hop": {"r²SCAN+rVV10": 0.325, "PBEsol": 0.343, "RPBE": 0.18}, "Ehrlich–Schwoebel barrier, by a hop": {"r²SCAN+rVV10": 0.195, "PBEsol": 0.236, "RPBE": 0.02}, "barrier for descending by exchange": {"r²SCAN+rVV10": 0.012, "PBEsol": 0.002, "RPBE": 0.037}, "Ehrlich–Schwoebel barrier, by exchange": {"r²SCAN+rVV10": -0.119, "PBEsol": -0.105, "RPBE": -0.122}, "energy at the step's foot, from the terrace": {"r²SCAN+rVV10": -0.93, "PBEsol": -0.924, "RPBE": -0.688}, "adsorption energy at the step's foot": {"r²SCAN+rVV10": -4.549, "PBEsol": -4.553, "RPBE": -3.569}, "adsorption energy in the rearranged structure": {"r²SCAN+rVV10": -4.669}}, "agreement_between_methods": ["The barrier for hopping along the step's foot spans 0.132 eV among these 3 methods, or 25% of their mean size.", "The adsorption energy at the step's foot spans 0.984 eV among these 3 methods, or 23% of their mean size.", "Of descent by a hop and descent by exchange, descent by exchange is lower in r²SCAN+rVV10, PBEsol and RPBE.", "They agree on the sign of each energy that more than one of them gives."], "rates_per_second": {"about": "At 25, 100, 250 and 400 °C, for crossing one copy of that saddle from the site that its barrier counts from, by transition-state theory with no tunnelling or recrossing. Every method takes r²SCAN+rVV10's prefactors, which treat the adatom alone, on a held slab, as a quantum harmonic oscillator. The prefactors haven't been checked against measurements, and an error of 0.1 eV in a barrier changes a rate 49-fold at 25 °C and 5.6-fold at 400 °C.", "hopping on the terrace": {"prefactor": "8.5e11, 8.5e11, 8.5e11, 8.5e11 (from vibrations of 0.8, 2.3 and 2.7 THz at the site, and 2.3 and 2.6 THz across the saddle)", "note": "The barrier is under 3 kT from 25 °C in r²SCAN+rVV10, PBEsol and RPBE. The motion is then no longer by separate hops, and the rate is only a scale.", "r²SCAN+rVV10": "1.7e11, 2.3e11, 3.4e11, 4.1e11", "PBEsol": "2.5e11, 3.2e11, 4.2e11, 4.9e11", "RPBE": "1.0e11, 1.5e11, 2.5e11, 3.3e11", "fastest_over_slowest": "2.4, 2, 1.7, 1.5"}, "hopping along the step's foot": {"prefactor": "2.3e12, 2.3e12, 2.3e12, 2.3e12 (from vibrations of 2.0, 2.4 and 2.4 THz at the site, and 1.8 and 2.7 THz across the saddle)", "r²SCAN+rVV10": "3.3e2, 3.1e4, 5.6e6, 9.9e7", "PBEsol": "1.0e3, 7.7e4, 1.1e7, 1.6e8", "RPBE": "5.6e4, 1.9e6, 1.0e8, 9.6e8", "fastest_over_slowest": "1.7e2, 61, 19, 9.7"}, "descending by a hop": {"prefactor": "1.6e12, 1.6e12, 1.6e12, 1.6e12 (from vibrations of 1.8, 1.9 and 2.6 THz at the site, and 2.1 and 2.7 THz across the saddle)", "r²SCAN+rVV10": "5.1e6, 6.5e7, 1.2e9, 5.9e9", "PBEsol": "2.5e6, 3.7e7, 7.9e8, 4.3e9", "RPBE": "1.5e9, 5.9e9, 2.9e10, 7.2e10", "fastest_over_slowest": "5.7e2, 1.6e2, 37, 17"}, "descending by exchange": {"prefactor": "8.5e11, 8.5e11, 8.5e11, 8.5e11 (assumed to be that for hopping on the terrace, so these rates may be tenfold off or more)", "note": "The barrier is under 3 kT from 25 °C in r²SCAN+rVV10, PBEsol and RPBE. The motion is then no longer by separate hops, and the rate is only a scale.", "r²SCAN+rVV10": "5.4e11, 5.9e11, 6.5e11, 6.9e11", "PBEsol": "7.9e11, 8.0e11, 8.2e11, 8.2e11", "RPBE": "2.0e11, 2.7e11, 3.8e11, 4.5e11", "fastest_over_slowest": "3.9, 3, 2.2, 1.8"}}, "sites_and_saddles_in_r²SCAN+rVV10": {"terrace site": {"nearest_neighbours_A": "2 Mg at 2.53, 1 Mg at 2.82, 1 Mg at 2.96", "distance_beyond_the_edge's_row_A": -5.5, "height_over_the_edge's_row_A": 1.68, "most_displaced_atom_of_the_slab": "Mg, by 0.32 Å", "adatom's_Hirshfeld_moment_muB": 0.0, "change_in_the_work_function_eV": 0.03, "atoms_around_the_adatom_A": "Au 0.00 0.00 0.00; Mg -1.79 0.53 -1.71; Mg 1.79 0.53 -1.71; Mg 0.00 -2.11 -1.88; Mg 0.00 2.88 -0.70; Mg 0.00 0.27 -4.27"}, "saddle on the terrace": {"energy_over_the_terrace_site_eV": 0.042, "nearest_neighbours_A": "1 Mg at 2.53, 1 Mg at 2.54, 1 Mg at 2.72", "distance_beyond_the_edge's_row_A": -4.17, "height_over_the_edge's_row_A": 1.7, "most_displaced_atom_of_the_slab": "Mg, by 0.29 Å", "adatom's_Hirshfeld_moment_muB": 0.0, "change_in_the_work_function_eV": 0.04, "adatom's_rough_share_of_the_motion_along_the_path": 0.66, "atoms_around_the_adatom_A": "Au 0.00 0.00 0.00; Mg -1.24 -0.90 -2.02; Mg 0.61 2.11 -1.28; Mg 1.99 -0.75 -1.69; Mg -2.56 1.79 -1.07; Mg 0.46 -3.46 -2.41"}, "site at the brink": {"energy_over_the_terrace_site_eV": -0.089, "nearest_neighbours_A": "2 Mg at 2.58, 1 Mg at 2.61", "distance_beyond_the_edge's_row_A": -0.7, "height_over_the_edge's_row_A": 1.71, "most_displaced_atom_of_the_slab": "Mg, by 0.20 Å", "adatom's_Hirshfeld_moment_muB": 0.0, "change_in_the_work_function_eV": 0.06, "atoms_around_the_adatom_A": "Au 0.00 0.00 0.00; Mg -1.70 1.23 -1.50; Mg 1.70 1.23 -1.50; Mg 0.00 -1.57 -2.09; Mg -3.17 -1.52 -1.99; Mg 3.17 -1.52 -1.99"}, "saddle of the descent by a hop": {"energy_over_the_terrace_site_eV": 0.236, "nearest_neighbours_A": "2 Mg at 2.54", "distance_beyond_the_edge's_row_A": 0.82, "height_over_the_edge's_row_A": 1.79, "most_displaced_atom_of_the_slab": "Mg, by 0.09 Å", "adatom's_Hirshfeld_moment_muB": 0.0, "change_in_the_work_function_eV": 0.1, "adatom's_rough_share_of_the_motion_along_the_path": 0.92, "atoms_around_the_adatom_A": "Au 0.00 0.00 0.00; Mg 1.65 -0.33 -1.91; Mg -1.65 -0.33 -1.90; Mg 0.00 -2.99 -2.46; Mg 0.00 -0.50 -4.55; Mg 1.58 2.19 -3.87; Mg -1.59 2.19 -3.87"}, "saddle of the descent by exchange": {"energy_over_the_terrace_site_eV": -0.077, "nearest_neighbours_A": "1 Mg at 2.54, 1 Mg at 2.58, 1 Mg at 2.62", "distance_beyond_the_edge's_row_A": -0.8, "height_over_the_edge's_row_A": 1.61, "most_displaced_atom_of_the_slab": "Mg, by 0.46 Å", "adatom's_Hirshfeld_moment_muB": 0.0, "change_in_the_work_function_eV": 0.06, "adatom's_rough_share_of_the_motion_along_the_path": 0.48, "atoms_around_the_adatom_A": "Au 0.00 0.00 0.00; Mg -1.45 1.54 -1.41; Mg 0.40 -1.53 -2.04; Mg 1.94 1.18 -1.31; Mg -2.73 -1.37 -1.81; Mg 0.33 1.06 -4.01"}, "site at the step's foot": {"energy_over_the_terrace_site_eV": -0.93, "nearest_neighbours_A": "2 Mg at 2.60, 2 Mg at 2.71, 1 Mg at 2.90", "distance_beyond_the_edge's_row_A": 2.27, "height_over_the_edge's_row_A": -0.62, "most_displaced_atom_of_the_slab": "Mg, by 0.28 Å", "adatom's_Hirshfeld_moment_muB": 0.0, "change_in_the_work_function_eV": 0.07, "atoms_around_the_adatom_A": "Au 0.00 0.00 0.00; Mg -1.71 0.21 -1.96; Mg 1.70 0.21 -1.96; Mg 1.59 -2.18 0.19; Mg -1.59 -2.18 0.19; Mg 0.00 2.71 -1.03; Mg 0.00 -2.44 -2.53"}, "saddle along the step's foot": {"energy_over_the_terrace_site_eV": -0.347, "nearest_neighbours_A": "1 Mg at 2.51, 1 Mg at 2.75, 1 Mg at 2.76, 1 Mg at 2.82", "distance_beyond_the_edge's_row_A": 3.23, "height_over_the_edge's_row_A": -0.66, "most_displaced_atom_of_the_slab": "Mg, by 0.47 Å", "adatom's_Hirshfeld_moment_muB": 0.0, "change_in_the_work_function_eV": 0.07, "adatom's_rough_share_of_the_motion_along_the_path": 0.67, "atoms_around_the_adatom_A": "Au 0.00 0.00 0.00; Mg 0.00 -0.78 -2.39; Mg -1.56 1.88 -1.27; Mg 1.57 1.88 -1.27; Mg 0.01 -2.82 -0.04; Mg -3.16 -0.74 -1.97; Mg 3.17 -0.74 -1.97"}, "rearranged structure": {"energy_over_the_terrace_site_eV": -1.05, "nearest_neighbours_A": "1 Mg at 2.68, 1 Mg at 2.71, 1 Mg at 2.74, 2 Mg at 2.80, 1 Mg at 2.83, 1 Mg at 3.03", "distance_beyond_the_edge's_row_A": -0.25, "height_over_the_edge's_row_A": -0.45, "most_displaced_atom_of_the_slab": "Mg, by 2.41 Å, with its neighbours 1 Au at 2.68, 1 Mg at 2.90, 1 Mg at 2.98, 1 Mg at 3.26 Å", "adatom's_Hirshfeld_moment_muB": 0.0, "change_in_the_work_function_eV": -0.03, "atoms_around_the_adatom_A": "Au 0.00 0.00 0.00; Mg -1.05 2.22 1.07; Mg -1.62 0.05 -2.17; Mg 1.57 -0.01 -2.24; Mg -1.58 -2.31 0.01; Mg 1.50 -2.36 0.00; Mg 2.77 0.35 0.48; Mg 0.16 2.61 -1.53; Mg -3.21 0.23 0.55; Mg -0.03 -2.67 -2.77"}}, "clean_surface": {"work_function_eV": {"r²SCAN+rVV10": 3.79, "PBEsol": 3.72, "RPBE": 3.6}}, "free_atom": {"moment_muB": {"r²SCAN+rVV10": 1.0, "PBEsol": 1.0, "RPBE": 1.0}}, "notes_on_the_results": {"doubts": ["The search met a structure in which the atom has gone beneath the surface, or displaced or reacted with its atoms, and which is 0.12 eV lower in r²SCAN+rVV10. So any barriers are those of a metastable adatom. In r²SCAN+rVV10 that structure is the exchange's end."]}, "run_times": ["r²SCAN+rVV10 relaxation of a bulk metal in the DFT code (2 atoms): 15 s on 8 vCPUs (AMD EPYC).", "r²SCAN+rVV10 relaxation of a clean slab (108 atoms): 662 s on 16 vCPUs (Intel Xeon 6975P-C).", "search for sites and paths on the learned potential PET-MAD-S v1.6.0 (109 atoms): 618 s on 8 vCPUs (Intel Xeon).", "r²SCAN+rVV10 single points that steer the search in the DFT code, 7 runs (109 atoms): 12 to 29 s each on one H100.", "search for sites and paths on the learned potential PET-MAD-S v1.6.0, corrected to the DFT points so far, 10 runs (109 atoms): 216 to 728 s each on 8 vCPUs (AMD EPYC, Intel Xeon).", "r²SCAN+rVV10 points that settle a minimum, and its search for lower states, in the DFT code, 7 runs (109 atoms): 32 to 47 s each on one H100.", "r²SCAN+rVV10 points that settle a saddle, and its search for lower states, in the DFT code, 6 runs (109 atoms): 39 to 97 s each on one H100.", "r²SCAN+rVV10 single point of a clean slab, with the search for lower states, in the DFT code (108 atoms): 617 s on 16 vCPUs (AMD EPYC).", "r²SCAN+rVV10 states of a free atom in the DFT code (1 atoms): 21 s on 8 vCPUs (AMD EPYC).", "r²SCAN+rVV10 single points for the adatom's vibrations in the DFT code, 6 runs (109 atoms): 21 to 43 s each on one H100.", "PBEsol relaxation of a bulk metal in the DFT code (2 atoms): 7 s on 8 vCPUs (AMD EPYC).", "PBEsol relaxation of a clean slab, 2 runs (108 atoms): 31 to 399 s each on 16 vCPUs (AMD EPYC, AMD EPYC 9755).", "PBEsol single point of a clean slab, with the search for lower states, in the DFT code (108 atoms): 446 s on 16 vCPUs (Intel Xeon 6975P-C).", "PBEsol states of a free atom in the DFT code (1 atoms): 10 s on 8 vCPUs (AMD EPYC).", "PBEsol points that settle a minimum, and its search for lower states, in the DFT code, 3 runs (109 atoms): 30 to 33 s each on one H100.", "PBEsol points that settle a saddle, and its search for lower states, in the DFT code, 6 runs (109 atoms): 29 to 35 s each on one H100.", "RPBE relaxation of a bulk metal in the DFT code (2 atoms): 7 s on 8 vCPUs (AMD EPYC).", "RPBE relaxation of a clean slab, 2 runs (108 atoms): 67 to 487 s each on 16 vCPUs (Intel Xeon).", "RPBE single point of a clean slab, with the search for lower states, in the DFT code (108 atoms): 505 s on 16 vCPUs (AMD EPYC 9755).", "RPBE states of a free atom in the DFT code (1 atoms): 9 s on 8 vCPUs (AMD EPYC).", "RPBE points that settle a minimum, and its search for lower states, in the DFT code, 7 runs (109 atoms): 24 to 58 s each on one H100.", "RPBE points that settle a saddle, and its search for lower states, in the DFT code, 7 runs (109 atoms): 32 to 39 s each on one H100.", "RPBE single points that steer the search in the DFT code, 3 runs (109 atoms): 9 to 20 s each on one H100."]}